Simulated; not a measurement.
{"formula": "CeSe4Cl6", "space_group": "P-1", "property": "refractive index and optical absorption", "method": {"name": "r²SCAN+rVV10 by independent particles, moved to HSE06's gap, without excitons, local fields, phonons or spin–orbit coupling", "program": "dft", "known_error": "In our tests on three crystals of molecules or rare-gas atoms the refractive index was 6 to 9% too high, partly because their relaxed cells are denser than the measured ones."}, "notes": ["Local fields, which are strong in a molecule or a molecular ion, would lower the index most along its bonds, and can halve the birefringence. r²SCAN+rVV10 misplaces the f levels of Ce, so the transitions from or to them are unreliable.", "The onsets rest on HSE06's gap, which is too narrow in such crystals, and leave out excitons, which lower a real edge and so take back much of that error, or reverse it. In our two tests, that gap lay 0.3 and 0.4 eV above the measured edge of absorption.", "Coordinates of k are in the reciprocal axes of the conventional cell."], "caution": "Some of these results are doubtful; see the notes after them.", "structure": {"cell": {"a": 7.242, "b": 7.302, "c": 8.103, "alpha": 60.79, "beta": 83, "gamma": 60.57}, "sites": [["Ce", "1a", 0, 0, 0], ["Se", "2i", 0.3409, 0.239, 0.3036], ["Se", "2i", 0.3776, 0.8613, 0.5039], ["Cl", "2i", 0.0264, 0.7824, 0.8068], ["Cl", "2i", 0.1301, 0.268, 0.7338], ["Cl", "2i", 0.4082, 0.6696, 0.1571]], "relaxed_in": "r²SCAN+rVV10", "starting_structure": "a calculated one from the Alexandria database"}, "values": {"refractive_index_at_long_wavelengths": 2.36, "electronic_permittivity": 5.59, "refractive_index_at_589_nm": 2.88, "refractive_index_at_589_nm_by_polarisation": {"at 34° from c": 2.14, "at 47° from a": 3.13, "at 29° from b": 3.24}, "birefringence_at_long_wavelengths": 0.625, "birefringence_at_589_nm": 1.095, "abbe_number": null, "onset_of_direct_absorption_at_1_per_μm_eV": 2.35, "onset_above_band_gap_eV": 0.21, "onset_of_direct_absorption_at_10_per_μm_eV": 2.39, "direct_absorption_at_589_nm_per_μm": 0, "efficiency_of_an_ideal_solar_cell_0.5_μm_thick_by_direct_absorption_percent": 14.1}, "ground_state": {"method": "r²SCAN+rVV10", "program": "dft", "energy_above_hull_meV_per_atom": 30, "magnetic_order": "none"}, "notes_on_the_results": {"notes": ["Every transition is moved up by 0.68 eV, which makes the least direct gap 2.28 eV, as in HSE06. The band gap in HSE06 is 2.14 eV, and without phonons nothing is absorbed between the two.", "The transition across r²SCAN+rVV10's least direct gap, at the zone-boundary point k = (0, 0, 0.5), is forbidden or nearly so: its Kane energy 2|p|²/m is under 0.01 eV. The first transition at that point whose mean Kane energy is 1 eV or more lies 2.05 eV higher.", "The polarisations' onsets lie close together: their spread, from where one reaches 1 per μm to where all do, is 0.07 eV.", "Up to 9 eV, the mean ε₂, smoothed by 0.1 eV, has peaks of 8.9 at 2.6 eV, 8.9 at 4.7 eV, 3.8 at 7.1 eV and 3.2 at 8.5 eV.", "The mean index rises by 0.4875 from 656 to 486 nm, for an Abbe number of 3.9, which doesn't count, since the crystal absorbs at or near those wavelengths.", "Sunlight (AM1.5G) offers 11.6 mA/cm² above the band gap of 2.14 eV, of which a film 500 nm thick on a mirror, with no reflection at its front, absorbs 8.3 by direct transitions. With only the radiative loss of a perfect absorber with that gap, a film's efficiency would be 14.1%.", "Spin–orbit coupling, which is left out, narrows the band gap by 0.07 eV, and may move the onsets by as much.", "The remaining notes are on the crystal's structure and ground state.", "The crystal's relaxation moved far from the starting structure.", "In our tests on crystals of molecules, so narrow a gap in r²SCAN+rVV10 was typically 25 to 40% narrower than HSE06's, which may itself be too narrow."]}, "run_times": {"this_property": ["HSE06 single point with band energies (11 atoms, 36 k-points, bands at 6 k-points): 3.1 min on 16 vCPUs (Intel Xeon).", "r²SCAN+rVV10 single point with independent-particle optics (11 atoms, 4×4×4 k-mesh, 128 bands, k·p interpolation between the k-points): 37 s on 16 vCPUs (Intel Xeon).", "r²SCAN+rVV10 single point with independent-particle optics (11 atoms, 4×4×4 k-mesh, 1 k-point for the optics, 33 empty bands): 42 s on 16 vCPUs (Intel Xeon).", "Together these used 70 vCPU-minutes."]}}